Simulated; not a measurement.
{"formula": "Pb2EuAl3O8", "space_group": "Pn-3m", "property": "band gap and magnetic moments under pressure", "method": {"name": "r²SCAN, from cells of slightly less and more volume with the shape and atoms relaxed, at 0 K", "program": "dft", "known_error": "In our tests of r²SCAN on nine mostly stiff crystals without moments, the gap's dE/d ln V was on average 1.0 eV from the measured one and its dE/dP 7 meV per GPa, though a soft crystal's error per GPa can be many times that, and those tests say nothing of a magnet's slopes."}, "notes": ["The slopes leave out spin–orbit coupling, which can change them.", "The remaining notes are on the crystal's structure and ground state.", "r²SCAN puts Eu's filled 4f levels too high, which narrows the gap of a compound of divalent Eu or closes it, and its volume can be 5% too small. It also binds trivalent Eu too weakly, by about 0.6 eV for each Eu atom beyond its usual error, in our test against measurement.", "Beside the open 4f shell of trivalent Ce, Eu or Yb, the gap in r²SCAN usually opens at the 4f levels, and was 4 to 8 times too narrow in our tests on five oxides.", "r²SCAN can choose the wrong magnetic order, or give one to a crystal that really has none."], "caution": "The crystal's structure or ground state is in some doubt; see the notes after the results.", "values": {"gap_slope_with_pressure_meV_per_GPa": 12.8, "gap_slope_with_log_volume_eV": -1.32, "least_direct_gap_slope_with_log_volume_eV": -1.47, "log_moment_slope_with_log_volume": 0.14, "hydrostatic_bulk_modulus_GPa": 103}, "structure": {"origin_choice": 2, "cell": {"a": 9.494}, "sites": [["Pb", "8e", 0.384, 0.384, 0.384], ["Eu", "4b", 0, 0, 0], ["Al", "12f", 0.5, 0.25, 0.75], ["O", "8e", 0.1397, 0.1397, 0.1397], ["O", "24k", 0.0925, 0.0925, 0.7628]], "relaxed_in": "r²SCAN", "starting_structure": "a measured one from the Crystallography Open Database"}, "ground_state": {"method": "r²SCAN", "program": "dft", "energy_above_hull_meV_per_atom": 16, "band_gap_eV": 0.62, "band_gap_with_spin_orbit_eV": 0.61, "magnetic_order": "ferromagnetic", "kind_of_order_is_decided_in_this_method": false}, "notes_on_the_results": {"notes": ["With 2% less and more volume (steps of 0.02 in ln V), and the shape and atoms relaxed, in the same magnetic order, the pressure changes by +2.15 and −1.98 GPa, which is a bulk modulus of 103 GPa.", "The r²SCAN gap changes by +24 meV when squeezed and by −29 meV when stretched, so dE/d ln V is −1.32 eV and dE/dP is 12.8 meV per GPa.", "The least direct gap changes by +29 meV when squeezed and by −30 meV when stretched, so its dE/d ln V is −1.47 eV and its dE/dP is 14.3 meV per GPa.", "The integral of the spin density's size, which is 0.46 μB per atom, changes by −0.26% when squeezed and by +0.31% when stretched, so d ln m/d ln V is 0.14. The net moment doesn't change.", "The remaining notes are on the crystal's structure and ground state.", "Its Eu has a moment of about 6 μB, which marks it as trivalent, or nearly so. The real trivalent ion has no moment in its ground state, since its orbital moment, which is left out here, cancels its spin. r²SCAN also puts its one empty majority-spin 4f level at or just above the Fermi level, which closes any real gap or makes it far too narrow.", "The magnetic order is undecided, since the lowest states are too close to rank with confidence.", "The gap depends on the order: in r²SCAN and on the same k-points, another state, with opposed spins and no net moment, has a gap that is 0.06 eV wider.", "The ground state's band edges weren't searched for again with spin–orbit coupling, so its gap with that may be too wide."]}, "run_times": {"this_property": ["r²SCAN relaxation in a fixed cell, 3 runs (56 atoms, 54 k-points, spin-polarised): from 64 s (4 steps) to 88 s (5 steps) on 16 vCPUs (AMD EPYC), summing to 3.8 min.", "r²SCAN single point with band energies, 3 runs (56 atoms, 54 k-points, bands at 20 k-points, spin-polarised): 34 to 45 s each on 16 vCPUs (AMD EPYC), summing to 1.9 min.", "Together these used 91 vCPU-minutes."]}}